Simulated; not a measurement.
{"material": "amorphous Si₁O₀.₈N₀.₈ on 3C-SiC", "family": "amorphous insulators on silicon, germanium and other cubic channels", "design": {"channel": "3C-SiC", "host": "Si", "guest": null, "share": 0.2, "nitrogen": 0.5}, "what": "one periodic stack of amorphous Si₁O₀.₈N₀.₈ and 3C-SiC(001), with two interfaces", "formula": "C60N40O40Si110", "method": "A stack is periodic, with two abrupt interfaces on 3C-SiC(001), and has no native oxide, interlayer, hydrogen or fixed charge. Both of the channel's faces end in Si. The insulator has just enough extra anions to take the electrons of the faces' cut bonds. The insulator was melted and quenched between the faces by the learned potential PET-MAD, with every mass set to 25 u, under restraints that keep the channel whole, its back bonds free of anions, the anions apart and the film unpolarised. Then r²SCAN relaxed it for up to about eight steps at one k-point, with the channel's inner planes held, and lined up the two sides by the potentials at their atoms. The insulator's edges are medians over 5 cells of the glass alone, which PET-MAD quenched and r²SCAN relaxed. They are from PBE0 with 1/ε∞ of exact exchange, in one snapshot of PET-MAD's zero-point and 300 K vibrations. The channel's edges are HSE06's at r²SCAN's lattice, with the valence edge raised as spin–orbit coupling raises r²SCAN's. The code is our DFT code, but for the channel's lattice and spin–orbit shift and the glass's ε∞, which are VASP's.", "check_against_measurements": {"summary": "This method failed its check, against internal photoemission from one group on 12 channels and photoemission from seven groups on silicon. Between channels, a change in the insulator's conduction edge over the channel's valence edge was 0.68 eV off (root mean square), where 0.5 was allowed and predicting no change gives 0.70. A change of insulator was 0.69 eV off for electrons, against 0.64, and 0.87 for holes, against 0.92. Without silica, both were about twice as far off as predicting no change. Against internal photoemission, the conduction edges of insulators other than silica lay 0.5 eV too low on silicon, on average, and 0.5 eV too high on germanium. Barriers for holes were 0.7 eV too high on average, and Al₂O₃'s and HfO₂'s on silicon 0.9 to 2.3 eV too high. Nine of the alloy channels weren't compared, SiGe among them. The channel's gap, which the barrier for electrons subtracts, is unchecked, as are the density, the permittivity and the bonds.", "properties": {}}, "caveats": ["The potential feels no long-range field, and it sets where the ions near the interface end up, and so the interface's dipole. Melting eight pairs again in r²SCAN moved their mean barriers by up to 0.7 eV, and the standard errors leave that out.", "A stack has a gap if r²SCAN gives it over 0.3 eV at its one k-point. The others are averaged in, and the mean is unsound if they are the majority.", "By our own rule, a cell is partly crystallised if its cations' strongest Bragg peak is over half a perfect crystal's. Glassy ones have 0.15 to 0.4 of it, and some lie between.", "The hybrid's gaps of these glasses can miss those of real films by about 2 eV either way. Silica's is 9.9 eV against a measured 8.9 (Afanas'ev and Stesmans, 2000)."], "against_photoemission": "This very pair wasn't compared. In the check's SiO₂ on 3C-SiC, the insulator's conduction edge over the channel's valence edge is within 0.1 eV of one group's measured value, and the barrier for holes is 1.09 eV above what follows from that group's gap of the insulator. Nitrogen moves the valence edge, and this design may miss by another amount.", "this_stack": {"electron_barrier_ev": 3.234, "hole_barrier_ev": 0.972, "r2scan_gap_at_one_k_point_ev": 1.213}, "mean_of_all_stacks": {"electron_barrier_ev": 3.466, "hole_barrier_ev": 0.74, "percent_with_a_gap": 80.0}, "partly_crystallised": false, "strongest_bragg_peak_of_the_cations": 0.292, "mean_atom_of_the_channel_faces": {"bonds_to_insulator_anions": 1.85, "bonds_to_insulator_cations": 0.0, "bonds_along_the_face": 0.1, "share_with_under_four_bonds": 0.05}, "largest_force_left_ev_angstrom": 0.69, "quench_ps": 13.8, "structure_from_learned_potential": {"lattice_angstrom": [[8.708, 4.354, 0.0], [-4.354, 8.708, 0.0], [0.0, 0.0, 30.958]], "sites_fractional": [["Si", 0.007, 0.0013, 0.4236], ["Si", 0.3048, 0.1017, 0.4221], ["Si", 0.1857, 0.4019, 0.4208], ["Si", 0.473, 0.4922, 0.4211], ["Si", 0.4266, 0.8146, 0.423], ["Si", 0.7118, 0.9059, 0.4214], ["Si", 0.6011, 0.206, 0.4189], ["Si", 0.8966, 0.309, 0.421], ["Si", 0.8391, 0.6062, 0.4173], ["Si", 0.0644, 0.6832, 0.4187], ["C", 0.2471, 0.2504, 0.3877], ["C", 0.3561, 0.9525, 0.3867], ["C", 0.4516, 0.6541, 0.3886], ["C", 0.5413, 0.3524, 0.385], ["C", 0.6572, 0.0535, 0.3856], ["C", 0.749, 0.7512, 0.3876], ["C", 0.8509, 0.4503, 0.3825], ["C", 0.9521, 0.1523, 0.3886], ["C", 0.054, 0.8515, 0.3881], ["C", 0.1486, 0.5497, 0.3843], ["Si", 0.0995, 0.1995, 0.352], ["Si", 0.2037, 0.8994, 0.3525], ["Si", 0.2998, 0.6032, 0.3519], ["Si", 0.3954, 0.2996, 0.3509], ["Si", 0.5044, 0.002, 0.3513], ["Si", 0.6012, 0.6988, 0.3522], ["Si", 0.6972, 0.4013, 0.3512], ["Si", 0.8042, 0.1024, 0.3514], ["Si", 0.9015, 0.8016, 0.3517], ["Si", 0.0002, 0.4995, 0.3495], ["C", 0.15, 0.05, 0.3164], ["C", 0.45, 0.15, 0.3164], ["C", 0.35, 0.45, 0.3164], ["C", 0.65, 0.55, 0.3164], ["C", 0.55, 0.85, 0.3164], ["C", 0.85, 0.95, 0.3164], ["C", 0.75, 0.25, 0.3164], ["C", 0.05, 0.35, 0.3164], ["C", 0.95, 0.65, 0.3164], ["C", 0.25, 0.75, 0.3164], ["Si", 0.0, 0.0, 0.2813], ["Si", 0.3, 0.1, 0.2813], ["Si", 0.2, 0.4, 0.2813], ["Si", 0.5, 0.5, 0.2813], ["Si", 0.4, 0.8, 0.2813], ["Si", 0.7, 0.9, 0.2813], ["Si", 0.6, 0.2, 0.2813], ["Si", 0.9, 0.3, 0.2813], ["Si", 0.8, 0.6, 0.2813], ["Si", 0.1, 0.7, 0.2813], ["C", 0.25, 0.25, 0.2461], ["C", 0.35, 0.95, 0.2461], ["C", 0.45, 0.65, 0.2461], ["C", 0.55, 0.35, 0.2461], ["C", 0.65, 0.05, 0.2461], ["C", 0.75, 0.75, 0.2461], ["C", 0.85, 0.45, 0.2461], ["C", 0.95, 0.15, 0.2461], ["C", 0.05, 0.85, 0.2461], ["C", 0.15, 0.55, 0.2461], ["Si", 0.1, 0.2, 0.211], ["Si", 0.2, 0.9, 0.211], ["Si", 0.3, 0.6, 0.211], ["Si", 0.4, 0.3, 0.211], ["Si", 0.5, 1.0, 0.211], ["Si", 0.6, 0.7, 0.211], ["Si", 0.7, 0.4, 0.211], ["Si", 0.8, 0.1, 0.211], ["Si", 0.9, 0.8, 0.211], ["Si", 1.0, 0.5, 0.211], ["C", 0.15, 0.05, 0.1758], ["C", 0.45, 0.15, 0.1758], ["C", 0.35, 0.45, 0.1758], ["C", 0.65, 0.55, 0.1758], ["C", 0.55, 0.85, 0.1758], ["C", 0.85, 0.95, 0.1758], ["C", 0.75, 0.25, 0.1758], ["C", 0.05, 0.35, 0.1758], ["C", 0.95, 0.65, 0.1758], ["C", 0.25, 0.75, 0.1758], ["Si", 0.0, 0.0, 0.1406], ["Si", 0.3, 0.1, 0.1406], ["Si", 0.2, 0.4, 0.1406], ["Si", 0.5, 0.5, 0.1406], ["Si", 0.4, 0.8, 0.1406], ["Si", 0.7, 0.9, 0.1406], ["Si", 0.6, 0.2, 0.1406], ["Si", 0.9, 0.3, 0.1406], ["Si", 0.8, 0.6, 0.1406], ["Si", 0.1, 0.7, 0.1406], ["C", 0.25, 0.25, 0.1055], ["C", 0.35, 0.95, 0.1055], ["C", 0.45, 0.65, 0.1055], ["C", 0.55, 0.35, 0.1055], ["C", 0.65, 0.05, 0.1055], ["C", 0.75, 0.75, 0.1055], ["C", 0.85, 0.45, 0.1055], ["C", 0.95, 0.15, 0.1055], ["C", 0.05, 0.85, 0.1055], ["C", 0.15, 0.55, 0.1055], ["Si", 0.1009, 0.1989, 0.0686], ["Si", 0.2027, 0.8981, 0.0672], ["Si", 0.2983, 0.5961, 0.0702], ["Si", 0.3999, 0.296, 0.0692], ["Si", 0.4967, 0.9968, 0.0679], ["Si", 0.6009, 0.6979, 0.0705], ["Si", 0.7008, 0.3971, 0.0704], ["Si", 0.7998, 0.1002, 0.0693], ["Si", 0.9009, 0.8015, 0.0696], ["Si", 0.9999, 0.501, 0.0699], ["C", 0.1519, 0.0487, 0.0292], ["C", 0.4496, 0.1467, 0.0319], ["C", 0.3448, 0.4452, 0.0358], ["C", 0.6531, 0.5468, 0.0371], ["C", 0.5458, 0.843, 0.0324], ["C", 0.8496, 0.9501, 0.0325], ["C", 0.7514, 0.2494, 0.0339], ["C", 0.0489, 0.3517, 0.0339], ["C", 0.9509, 0.6528, 0.0337], ["C", 0.2491, 0.7421, 0.0319], ["Si", 0.9967, 0.0026, 0.9947], ["Si", 0.3028, 0.1155, 0.9924], ["Si", 0.1992, 0.4026, 0.9982], ["Si", 0.5011, 0.4912, 0.0013], ["Si", 0.4151, 0.7313, 0.9987], ["Si", 0.6949, 0.8988, 0.9989], ["Si", 0.5992, 0.208, 0.9962], ["Si", 0.8985, 0.3053, 0.9993], ["Si", 0.7962, 0.6002, 0.0018], ["Si", 0.0984, 0.6976, 0.9956], ["N", 0.8218, 0.5417, 0.469], ["N", 0.1788, 0.7533, 0.7213], ["O", 0.0118, 0.1889, 0.8739], ["O", 0.3953, 0.3715, 0.6119], ["O", 0.0431, 0.7749, 0.6571], ["N", 0.8715, 0.8153, 0.7267], ["O", 0.2219, 0.7235, 0.8148], ["O", 0.7922, 0.3098, 0.9042], ["N", 0.492, 0.5813, 0.8293], ["Si", 0.3835, 0.4364, 0.848], ["Si", 0.8387, 0.4646, 0.916], ["O", 0.9555, 0.003, 0.5314], ["Si", 0.2574, 0.8031, 0.7682], ["O", 0.3761, 0.7611, 0.9478], ["N", 0.0554, 0.9208, 0.868], ["Si", 0.8976, 0.183, 0.913], ["N", 0.7999, 0.5329, 0.7637], ["Si", 0.2003, 0.8693, 0.8419], ["Si", 0.4013, 0.7177, 0.5892], ["N", 0.7401, 0.2787, 0.4451], ["N", 0.3439, 0.6789, 0.5395], ["O", 0.4078, 0.4786, 0.6843], ["Si", 0.8897, 0.6793, 0.561], ["Si", 0.1491, 0.5431, 0.909], ["Si", 0.7431, 0.9079, 0.697], ["N", 0.5496, 0.3536, 0.9714], ["N", 0.7793, 0.0634, 0.6726], ["N", 0.1981, 0.9569, 0.7914], ["O", 0.857, 0.7681, 0.8966], ["Si", 0.6869, 0.6452, 0.6394], ["O", 0.9871, 0.2337, 0.6636], ["Si", 0.9485, 0.0458, 0.8527], ["N", 0.5367, 0.6183, 0.6112], ["O", 0.9596, 0.5391, 0.5398], ["Si", 0.5423, 0.1732, 0.8442], ["O", 0.44, 0.8787, 0.5931], ["O", 0.4102, 0.0213, 0.5226], ["N", 0.1016, 0.6476, 0.4742], ["Si", 0.3807, 0.2312, 0.6414], ["N", 0.5463, 0.0649, 0.8061], ["O", 0.3259, 0.4536, 0.4449], ["N", 0.9768, 0.5081, 0.8852], ["Si", 0.4114, 0.5216, 0.6343], ["O", 0.7091, 0.5314, 0.6781], ["N", 0.4302, 0.8052, 0.7652], ["Si", 0.5322, 0.0254, 0.4881], ["N", 0.0391, 0.851, 0.964], ["N", 0.6853, 0.0547, 0.515], ["N", 0.7843, 0.4859, 0.8111], ["Si", 0.1761, 0.3577, 0.7838], ["N", 0.1072, 0.2271, 0.7542], ["Si", 0.6361, 0.491, 0.843], ["O", 0.2442, 0.2616, 0.9717], ["N", 0.5866, 0.8606, 0.9043], ["Si", 0.9849, 0.5188, 0.4883], ["O", 0.521, 0.1839, 0.6647], ["Si", 0.5262, 0.669, 0.7827], ["Si", 0.6568, 0.021, 0.913], ["Si", 0.0391, 0.9405, 0.573], ["O", 0.9429, 0.695, 0.809], ["N", 0.6556, 0.0485, 0.9677], ["O", 0.3523, 0.0189, 0.951], ["O", 0.3044, 0.3245, 0.8151], ["Si", 0.7192, 0.2044, 0.5488], ["O", 0.6906, 0.7978, 0.6606], ["Si", 0.6441, 0.1479, 0.6989], ["N", 0.4627, 0.144, 0.4498], ["O", 0.0593, 0.4468, 0.8059], ["N", 0.7313, 0.7381, 0.9704], ["N", 0.5658, 0.8801, 0.453], ["Si", 0.0341, 0.8461, 0.7059], ["O", 0.8061, 0.6334, 0.6027], ["Si", 0.1725, 0.6726, 0.6689], ["O", 0.9385, 0.0549, 0.8004], ["Si", 0.1009, 0.1826, 0.6989], ["O", 0.6991, 0.5634, 0.8952], ["O", 0.5444, 0.5453, 0.7467], ["N", 0.2526, 0.2534, 0.6795], ["O", 0.8, 0.7809, 0.5272], ["O", 0.1373, 0.5102, 0.6763], ["Si", 0.6969, 0.418, 0.4816], ["N", 0.2816, 0.4725, 0.8871], ["Si", 0.0136, 0.8158, 0.9098], ["O", 0.3324, 0.9017, 0.8725], ["Si", 0.2587, 0.4197, 0.699], ["N", 0.669, 0.3489, 0.5281], ["O", 0.1965, 0.9573, 0.5599], ["Si", 0.8213, 0.9388, 0.5085], ["N", 0.8016, 0.1938, 0.593], ["Si", 0.4081, 0.8936, 0.9186], ["O", 0.5381, 0.1206, 0.8934], ["N", 0.9466, 0.162, 0.9655], ["Si", 0.5628, 0.9277, 0.7746], ["Si", 0.0776, 0.0598, 0.7693], ["O", 0.9964, 0.0162, 0.6165], ["O", 0.136, 0.7086, 0.899], ["Si", 0.7058, 0.7366, 0.9163], ["Si", 0.8856, 0.1325, 0.6346], ["N", 0.6168, 0.9921, 0.726], ["O", 0.6743, 0.2995, 0.7222], ["N", 0.146, 0.545, 0.9659], ["N", 0.8117, 0.0469, 0.8886], ["N", 0.2903, 0.6549, 0.6282], ["Si", 0.3511, 0.9985, 0.571], ["N", 0.8593, 0.9425, 0.4523], ["O", 0.3456, 0.1247, 0.6032], ["N", 0.6683, 0.7791, 0.7862], ["N", 0.0656, 0.0157, 0.7142], ["N", 0.5441, 0.3443, 0.8485], ["Si", 0.2523, 0.6966, 0.498], ["Si", 0.8241, 0.715, 0.7713], ["O", 0.2508, 0.4557, 0.7488], ["O", 0.3055, 0.7855, 0.4572], ["O", 0.1568, 0.051, 0.4457], ["O", 0.0188, 0.7761, 0.572], ["Si", 0.9482, 0.5373, 0.8304], ["Si", 0.6787, 0.4684, 0.7267], ["N", 0.0376, 0.3763, 0.4531], ["O", 0.5721, 0.5115, 0.4612], ["N", 0.8519, 0.4616, 0.9701]]}, "structure_after_r2scan": {"lattice_angstrom": [[8.708, 4.354, 0.0], [-4.354, 8.708, 0.0], [0.0, 0.0, 30.958]], "sites_fractional": [["Si", 0.0076, 0.0011, 0.4244], ["Si", 0.3047, 0.1009, 0.4237], ["Si", 0.1859, 0.4017, 0.4219], ["Si", 0.4735, 0.4919, 0.4228], ["Si", 0.428, 0.8136, 0.4245], ["Si", 0.7125, 0.9058, 0.4226], ["Si", 0.6007, 0.2057, 0.4207], ["Si", 0.8963, 0.3079, 0.4221], ["Si", 0.8365, 0.6055, 0.4181], ["Si", 0.0648, 0.6832, 0.4194], ["C", 0.2476, 0.2499, 0.3887], ["C", 0.3561, 0.9515, 0.3881], ["C", 0.4523, 0.6534, 0.3898], ["C", 0.5412, 0.3523, 0.3863], ["C", 0.6572, 0.0536, 0.3866], ["C", 0.7492, 0.7515, 0.3881], ["C", 0.8504, 0.4493, 0.3833], ["C", 0.952, 0.1516, 0.3892], ["C", 0.0542, 0.8515, 0.3886], ["C", 0.1482, 0.5486, 0.3848], ["Si", 0.0998, 0.1992, 0.3528], ["Si", 0.2043, 0.8995, 0.3532], ["Si", 0.3001, 0.6026, 0.3526], ["Si", 0.3958, 0.2999, 0.3517], ["Si", 0.5042, 0.0018, 0.3522], ["Si", 0.6009, 0.6989, 0.3528], ["Si", 0.6968, 0.4007, 0.3518], ["Si", 0.8036, 0.1025, 0.3522], ["Si", 0.9015, 0.8018, 0.3523], ["Si", 0.9996, 0.499, 0.35], ["C", 0.15, 0.05, 0.3164], ["C", 0.45, 0.15, 0.3164], ["C", 0.35, 0.45, 0.3164], ["C", 0.65, 0.55, 0.3164], ["C", 0.55, 0.85, 0.3164], ["C", 0.85, 0.95, 0.3164], ["C", 0.75, 0.25, 0.3164], ["C", 0.05, 0.35, 0.3164], ["C", 0.95, 0.65, 0.3164], ["C", 0.25, 0.75, 0.3164], ["Si", 0.0, 0.0, 0.2813], ["Si", 0.3, 0.1, 0.2813], ["Si", 0.2, 0.4, 0.2813], ["Si", 0.5, 0.5, 0.2813], ["Si", 0.4, 0.8, 0.2813], ["Si", 0.7, 0.9, 0.2813], ["Si", 0.6, 0.2, 0.2813], ["Si", 0.9, 0.3, 0.2813], ["Si", 0.8, 0.6, 0.2813], ["Si", 0.1, 0.7, 0.2813], ["C", 0.25, 0.25, 0.2461], ["C", 0.35, 0.95, 0.2461], ["C", 0.45, 0.65, 0.2461], ["C", 0.55, 0.35, 0.2461], ["C", 0.65, 0.05, 0.2461], ["C", 0.75, 0.75, 0.2461], ["C", 0.85, 0.45, 0.2461], ["C", 0.95, 0.15, 0.2461], ["C", 0.05, 0.85, 0.2461], ["C", 0.15, 0.55, 0.2461], ["Si", 0.1, 0.2, 0.211], ["Si", 0.2, 0.9, 0.211], ["Si", 0.3, 0.6, 0.211], ["Si", 0.4, 0.3, 0.211], ["Si", 0.5, 1.0, 0.211], ["Si", 0.6, 0.7, 0.211], ["Si", 0.7, 0.4, 0.211], ["Si", 0.8, 0.1, 0.211], ["Si", 0.9, 0.8, 0.211], ["Si", 1.0, 0.5, 0.211], ["C", 0.15, 0.05, 0.1758], ["C", 0.45, 0.15, 0.1758], ["C", 0.35, 0.45, 0.1758], ["C", 0.65, 0.55, 0.1758], ["C", 0.55, 0.85, 0.1758], ["C", 0.85, 0.95, 0.1758], ["C", 0.75, 0.25, 0.1758], ["C", 0.05, 0.35, 0.1758], ["C", 0.95, 0.65, 0.1758], ["C", 0.25, 0.75, 0.1758], ["Si", 0.0, 0.0, 0.1406], ["Si", 0.3, 0.1, 0.1406], ["Si", 0.2, 0.4, 0.1406], ["Si", 0.5, 0.5, 0.1406], ["Si", 0.4, 0.8, 0.1406], ["Si", 0.7, 0.9, 0.1406], ["Si", 0.6, 0.2, 0.1406], ["Si", 0.9, 0.3, 0.1406], ["Si", 0.8, 0.6, 0.1406], ["Si", 0.1, 0.7, 0.1406], ["C", 0.25, 0.25, 0.1055], ["C", 0.35, 0.95, 0.1055], ["C", 0.45, 0.65, 0.1055], ["C", 0.55, 0.35, 0.1055], ["C", 0.65, 0.05, 0.1055], ["C", 0.75, 0.75, 0.1055], ["C", 0.85, 0.45, 0.1055], ["C", 0.95, 0.15, 0.1055], ["C", 0.05, 0.85, 0.1055], ["C", 0.15, 0.55, 0.1055], ["Si", 0.0992, 0.2003, 0.0703], ["Si", 0.1976, 0.9015, 0.07], ["Si", 0.3003, 0.602, 0.0698], ["Si", 0.4011, 0.2973, 0.0705], ["Si", 0.499, 0.0001, 0.0708], ["Si", 0.5973, 0.6996, 0.0705], ["Si", 0.701, 0.3949, 0.0709], ["Si", 0.8011, 0.099, 0.0704], ["Si", 0.9012, 0.8008, 0.0705], ["Si", 0.0009, 0.5, 0.0707], ["C", 0.1473, 0.0505, 0.0334], ["C", 0.4512, 0.1467, 0.0349], ["C", 0.3487, 0.4522, 0.0338], ["C", 0.648, 0.5482, 0.0358], ["C", 0.5449, 0.8495, 0.0344], ["C", 0.8507, 0.9499, 0.0345], ["C", 0.7523, 0.2462, 0.0351], ["C", 0.051, 0.35, 0.0354], ["C", 0.9522, 0.6514, 0.0358], ["C", 0.2471, 0.7517, 0.0332], ["Si", 0.997, 0.0023, 0.9974], ["Si", 0.2986, 0.1103, 0.0007], ["Si", 0.1983, 0.3993, 0.9992], ["Si", 0.513, 0.4583, 0.0045], ["Si", 0.3887, 0.8213, 0.9999], ["Si", 0.6994, 0.8967, 0.0016], ["Si", 0.6033, 0.1943, 0.9983], ["Si", 0.9004, 0.3033, 0.0012], ["Si", 0.8012, 0.5987, 0.0036], ["Si", 0.0974, 0.6962, 0.9979], ["N", 0.8203, 0.5427, 0.4702], ["N", 0.1748, 0.74, 0.724], ["O", 0.0108, 0.1851, 0.8765], ["O", 0.3959, 0.3586, 0.6173], ["O", 0.04, 0.7587, 0.6597], ["N", 0.8737, 0.8064, 0.7296], ["O", 0.2207, 0.7132, 0.8177], ["O", 0.7892, 0.3058, 0.9083], ["N", 0.4865, 0.5594, 0.8312], ["Si", 0.3767, 0.4215, 0.8519], ["Si", 0.8358, 0.4617, 0.9187], ["O", 0.9571, 0.9999, 0.5333], ["Si", 0.2551, 0.7893, 0.7695], ["O", 0.4079, 0.7298, 0.9549], ["N", 0.0671, 0.9218, 0.8721], ["Si", 0.8956, 0.1797, 0.9149], ["N", 0.814, 0.5182, 0.7624], ["Si", 0.202, 0.8606, 0.8429], ["Si", 0.3954, 0.7036, 0.5904], ["N", 0.7403, 0.2781, 0.4473], ["N", 0.3344, 0.661, 0.5421], ["O", 0.4133, 0.4763, 0.689], ["Si", 0.8905, 0.6756, 0.5612], ["Si", 0.1482, 0.536, 0.9112], ["Si", 0.7465, 0.8944, 0.6977], ["N", 0.5532, 0.3359, 0.972], ["N", 0.7853, 0.0486, 0.6739], ["N", 0.2019, 0.9465, 0.7937], ["O", 0.8715, 0.7688, 0.9012], ["Si", 0.6856, 0.6341, 0.6389], ["O", 0.9883, 0.2231, 0.6663], ["Si", 0.9523, 0.0399, 0.855], ["N", 0.5336, 0.6071, 0.6135], ["O", 0.9615, 0.5362, 0.5403], ["Si", 0.5297, 0.144, 0.845], ["O", 0.4349, 0.8641, 0.5958], ["O", 0.4197, 0.0185, 0.5264], ["N", 0.1004, 0.6483, 0.475], ["Si", 0.3822, 0.2163, 0.6448], ["N", 0.5363, 0.0255, 0.8109], ["O", 0.3243, 0.4569, 0.4466], ["N", 0.9762, 0.5016, 0.8879], ["Si", 0.4121, 0.5107, 0.6376], ["O", 0.7066, 0.5192, 0.6787], ["N", 0.4278, 0.7829, 0.7659], ["Si", 0.5353, 0.0246, 0.4895], ["N", 0.0449, 0.8507, 0.9677], ["N", 0.6892, 0.0544, 0.5169], ["N", 0.7888, 0.4627, 0.8089], ["Si", 0.1748, 0.3455, 0.7866], ["N", 0.1043, 0.2172, 0.7572], ["Si", 0.6208, 0.4473, 0.8246], ["O", 0.2477, 0.2513, 0.9759], ["N", 0.602, 0.844, 0.9053], ["Si", 0.9842, 0.5179, 0.4883], ["O", 0.523, 0.1722, 0.6687], ["Si", 0.5233, 0.6498, 0.7837], ["Si", 0.6563, 0.0122, 0.9142], ["Si", 0.0416, 0.9347, 0.5737], ["O", 0.9329, 0.6844, 0.8133], ["N", 0.6552, 0.0401, 0.9693], ["O", 0.3491, 0.9664, 0.9718], ["O", 0.2875, 0.3066, 0.8234], ["Si", 0.7263, 0.2033, 0.5498], ["O", 0.6888, 0.7811, 0.664], ["Si", 0.6512, 0.1323, 0.6995], ["N", 0.4619, 0.143, 0.4522], ["O", 0.065, 0.444, 0.8088], ["N", 0.7405, 0.7416, 0.975], ["N", 0.5681, 0.879, 0.4551], ["Si", 0.0344, 0.8351, 0.7071], ["O", 0.8068, 0.6289, 0.6035], ["Si", 0.1697, 0.6566, 0.671], ["O", 0.9428, 0.0421, 0.8033], ["Si", 0.103, 0.1721, 0.7005], ["O", 0.7068, 0.5661, 0.9067], ["O", 0.5598, 0.5033, 0.7564], ["N", 0.2592, 0.2413, 0.6848], ["O", 0.8014, 0.7806, 0.5289], ["O", 0.1396, 0.496, 0.6834], ["Si", 0.6978, 0.4166, 0.4833], ["N", 0.2888, 0.4643, 0.8944], ["Si", 0.0262, 0.8155, 0.9132], ["O", 0.3351, 0.8775, 0.877], ["Si", 0.2676, 0.4085, 0.7033], ["N", 0.679, 0.3518, 0.5312], ["O", 0.1992, 0.9496, 0.561], ["Si", 0.8237, 0.9377, 0.5092], ["N", 0.7986, 0.1841, 0.5957], ["Si", 0.432, 0.8318, 0.9145], ["O", 0.5278, 0.102, 0.8959], ["N", 0.9469, 0.1588, 0.9678], ["Si", 0.5629, 0.9039, 0.7738], ["Si", 0.0796, 0.049, 0.7706], ["O", 0.0044, 0.0089, 0.6185], ["O", 0.1445, 0.7032, 0.9036], ["Si", 0.7249, 0.7272, 0.9206], ["Si", 0.8893, 0.1222, 0.6353], ["N", 0.6235, 0.9792, 0.7285], ["O", 0.6877, 0.2811, 0.7241], ["N", 0.1436, 0.5419, 0.9688], ["N", 0.8117, 0.0422, 0.891], ["N", 0.2882, 0.6397, 0.6315], ["Si", 0.3533, 0.988, 0.5729], ["N", 0.8613, 0.9417, 0.4537], ["O", 0.3445, 0.108, 0.608], ["N", 0.6661, 0.7566, 0.7866], ["N", 0.0696, 0.0043, 0.7165], ["N", 0.5375, 0.3159, 0.8463], ["Si", 0.2538, 0.6871, 0.4987], ["Si", 0.8254, 0.7006, 0.7716], ["O", 0.2664, 0.4371, 0.7542], ["O", 0.3132, 0.7836, 0.4609], ["O", 0.1563, 0.0502, 0.4474], ["O", 0.018, 0.7712, 0.5749], ["Si", 0.9462, 0.5256, 0.8321], ["Si", 0.6927, 0.4488, 0.7256], ["N", 0.0377, 0.3758, 0.4546], ["O", 0.5685, 0.5059, 0.4643], ["N", 0.855, 0.4574, 0.9734]]}, "definitions": "The barrier for holes is the channel's valence edge less the insulator's, and that for electrons is the insulator's conduction edge less the channel's. By our own rule, the glass's valence edge passes over one filled level for every 20 anions, which in oxides usually puts it 0.2 to 0.7 eV under the highest, and with nitrogen can put it further. Its conduction edge passes over up to as many empty levels that are spread over fewer than ten atoms.", "run_times": ["r²SCAN and HSE06 on the channel's crystal in our DFT code (8 atoms): 9 s on 16 vCPUs (AMD EPYC).", "melt, quench and vibrations of the glass with PET-MAD, 6 runs (125 atoms): 1,807 to 3,124 s each on 4 vCPUs (AMD EPYC).", "r²SCAN relaxation of the glass in our DFT code, 5 runs (125 atoms): 89 to 434 s each on 16 vCPUs (AMD EPYC).", "levels of the glass in our DFT code, once with HSE06 and twice with dielectric-dependent PBE0, 5 runs (125 atoms): 281 to 481 s each on 16 vCPUs (AMD EPYC, Intel Xeon).", "r²SCAN relaxation of the glass in our DFT code, with no result: 279 s on 16 vCPUs (AMD EPYC).", "melt and quench of the insulator on the channel with PET-MAD, 10 runs (250 atoms): 589 to 2,887 s each on 16 vCPUs (AMD EPYC, Intel Xeon).", "r²SCAN relaxation of the stack in our DFT code, 10 runs (250 atoms): 67 to 218 s each on 16 vCPUs (AMD EPYC, Intel Xeon)."]}